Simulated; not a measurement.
{"formula": "ScTi2Al2", "space_group": "P4/mbm", "property": "electric field gradients and quadrupole couplings", "method": {"name": "r²SCAN", "program": "dft", "known_error": "In our tests on 74 crystals, none a known magnet or with a U, 83 quadrupole couplings lay typically 10% from the measured ones, but small ones can be far off, and in four salts with nearly degenerate d orbitals Fe's Mössbauer splittings were mostly 1.6 to 3 times too large."}, "notes": ["The gradients are for atoms at rest. Vzz is the tensor's principal value of largest size. A coupling is the size of eQVzz/h, for the isotope's tabulated quadrupole moment Q (Stone, IAEA, INDC(NDS)-0833, 2021).", "The gradients are those of the magnetic state, whose order, uneven filling of the orbitals or slight distortion can give a site a gradient or an asymmetry that the structure's symmetry forbids. Where it makes a site's atoms differ, the largest is given. An NQR line leaves out the hyperfine field of that order, which would split it.", "The remaining notes are on the crystal's structure and ground state.", "r²SCAN can give a metal moments that are too large, or that the real one lacks, and can choose the wrong order."], "caution": "Some of these results are doubtful; see the notes after them.", "structure": {"cell": {"a": 7.489, "c": 3.261}, "sites": [["Sc", "2a", 0, 0, 0], ["Ti", "4h", 0.1728, 0.6728, 0.5], ["Al", "4g", 0.3753, 0.8753, 0]], "relaxed_in": "r²SCAN", "starting_structure": "a calculated one from the Alexandria database"}, "values": {"sites": {"Sc": {"Vzz_1e21_V_per_m2": 2.32, "asymmetry": 0.0, "isotope": "45Sc", "quadrupole_coupling_size_MHz": 12.4, "highest_NQR_line_MHz": 2.65}, "Ti": {"Vzz_1e21_V_per_m2": -5.1, "asymmetry": 0.25, "isotope": "49Ti", "quadrupole_coupling_size_MHz": 30.4, "highest_NQR_line_MHz": 6.48}, "Al": {"Vzz_1e21_V_per_m2": 1.96, "asymmetry": 0.05, "Vzz_axis": "along c", "isotope": "27Al", "quadrupole_coupling_size_MHz": 6.95, "highest_NQR_line_MHz": 2.08}}}, "ground_state": {"method": "r²SCAN", "program": "dft", "energy_above_hull_meV_per_atom": 76, "magnetic_order": "antiferromagnetic"}, "notes_on_the_results": {"notes": ["By Löwdin's projections, Al's p orbital along the axis of Vzz holds 0.80 electrons, and the two across it 0.92 each on average. These counts move charge from anions to cations, so they compare only between sites with like neighbours, and to about 0.03 electron. In our tests an imbalance of under 0.2 electron followed the gradient poorly.", "At Sc and Ti, a coarser mesh of k-points may change the gradient by up to a quarter, or by 0.04 × 10²¹ V/m² where it is small."]}, "run_times": {"this_property": ["r²SCAN single point with electric field gradients, 2 runs (20 atoms, spin-polarised): 28 s (250 k-points) and 57 s (500 k-points) on 16 vCPUs (Intel Xeon).", "r²SCAN single point (20 atoms, 250 k-points, spin-polarised): 31 s on 16 vCPUs (AMD EPYC).", "Together these used 31 vCPU-minutes."]}}